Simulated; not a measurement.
{"formula": "Ba2SrFe2O6", "space_group": "I4/mmm", "property": "band gap and magnetic moments under pressure", "method": {"name": "r²SCAN+U (U = 2.5 eV on Fe), from cells of slightly less and more volume with the shape and atoms relaxed, at 0 K", "program": "dft", "known_error": "In our tests of r²SCAN on nine mostly stiff crystals without moments, the gap's dE/d ln V was on average 1.0 eV from the measured one and its dE/dP 7 meV per GPa, though a soft crystal's error per GPa can be many times that, and those tests say nothing of a magnet's slopes."}, "notes": ["The remaining notes are on the crystal's structure and ground state.", "In our tests on oxides, the gap in r²SCAN with a U missed measured ones by 0.5 eV on average, and was about as often too wide as too narrow.", "r²SCAN+U can choose the wrong magnetic order, or give one to a crystal that really has none."], "caution": "Some of these results are doubtful; see the notes after them.", "values": {"gap_slope_with_pressure_meV_per_GPa": -3.6, "gap_slope_with_log_volume_eV": 0.39, "least_direct_gap_slope_with_log_volume_eV": -1.66, "log_moment_slope_with_log_volume": 0.12, "hydrostatic_bulk_modulus_GPa": 108}, "structure": {"cell": {"a": 3.971, "c": 20.779}, "sites": [["Ba", "4e", 0, 0, 0.1789], ["Sr", "2a", 0, 0, 0], ["Fe", "4e", 0, 0, 0.4026], ["O", "4e", 0, 0, 0.3109], ["O", "8g", 0, 0.5, 0.0803]], "relaxed_in": "r²SCAN+U (U = 2.5 eV on Fe)", "starting_structure": "a calculated one from the Open Quantum Materials Database"}, "ground_state": {"method": "r²SCAN+U", "program": "dft", "energy_above_hull_meV_per_atom": 0, "band_gap_eV": 2.35, "magnetic_order": "antiferromagnetic"}, "notes_on_the_results": {"notes": ["With 2% less and more volume (steps of 0.02 in ln V), and the shape and atoms relaxed, in the same magnetic order, the pressure changes by +2.28 and −2.05 GPa, which is a bulk modulus of 108 GPa. Each 1% of volume changes a by 0.27% and c by 0.46%.", "The r²SCAN+U gap changes by −9 meV when squeezed and by +7 meV when stretched, so dE/d ln V is 0.39 eV and dE/dP is −3.6 meV per GPa.", "The least direct gap changes by +35 meV when squeezed and by −32 meV when stretched, so its dE/d ln V is −1.66 eV and its dE/dP is 15.3 meV per GPa.", "The integral of the spin density's size, which is 0.82 μB per atom, changes by −0.24% when squeezed and by +0.23% when stretched, so d ln m/d ln V is 0.12.", "A slope of under 1 eV in the volume is within the method's error, so even its sign is unsure."]}, "run_times": {"this_property": ["r²SCAN+U relaxation in a fixed cell, 6 runs (22 atoms, 128 k-points, spin-polarised): from 28 s (2 steps) to 2.5 min (5 steps) on 16 vCPUs (AMD EPYC), summing to 5.3 min.", "r²SCAN+U single point with band energies, 3 runs (22 atoms, 128 k-points, spin-polarised): from 18 s (bands at 28 k-points) to 32 s (bands at 53 k-points) on 16 vCPUs (AMD EPYC), summing to 81 s.", "Together these used 1.8 vCPU-hours."]}}